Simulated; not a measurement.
{"formula": "Li5CrI8", "space_group": "Cmmm", "property": "refractive index and optical absorption", "method": {"name": "r²SCAN+U+rVV10 by independent particles, moved to HSE06's gap, without excitons, local fields, phonons or spin–orbit coupling", "program": "dft", "known_error": "We have no test on magnets, and in our tests on 54 other crystals with direct gaps over 1.2 eV, it missed the refractive index measured below the gap by 3% on average."}, "notes": ["In a magnet one shift for all transitions is crude, and those within an ion's own shell, which colour many such crystals, are missing. If p, d or f levels of I form a band edge, spin–orbit coupling mixes them, which can brighten a weak or forbidden transition, though not one that parity forbids.", "The onsets share the error of HSE06's gap. In our tests on 44 magnetic insulators of 3d metals, HSE06 missed the measured gap, mostly an edge of absorption, by 0.7 eV on average, and was usually too wide.", "Coordinates of k are in the reciprocal axes of the conventional cell.", "The remaining notes are on the crystal's structure and ground state.", "In our tests on five chlorides and bromides, the gap in r²SCAN with a U was up to 1.5 eV too narrow.", "With spin–orbit coupling a gap in r²SCAN+U+rVV10 is usually too narrow, so it needn't be nearer the real one than the gap without.", "r²SCAN+U+rVV10 can choose the wrong magnetic order, or give one to a crystal that really has none."], "caution": "Some of these results are doubtful; see the notes after them.", "values": {"refractive_index_at_long_wavelengths": 2.16, "electronic_permittivity": 4.67, "refractive_index_at_589_nm": 2.46, "refractive_index_at_589_nm_by_polarisation": {"along a": 2.45, "along b": 2.45, "along c": 2.48}, "birefringence_at_long_wavelengths": 0.012, "birefringence_at_589_nm": 0.034, "abbe_number": null, "onset_of_direct_absorption_at_1_per_μm_eV": 2.23, "onset_above_band_gap_eV": 0.19, "onset_of_direct_absorption_at_10_per_μm_eV": 2.37, "direct_absorption_at_589_nm_per_μm": 0, "efficiency_of_an_ideal_solar_cell_0.5_μm_thick_by_direct_absorption_percent": 15.9}, "structure": {"cell": {"a": 8.375, "b": 11.668, "c": 8.351}, "sites": [["Li", "2a", 0, 0, 0], ["Li", "8m", 0.25, 0.25, 0.2358], ["Cr", "2d", 0, 0, 0.5], ["I", "4i", 0, 0.258, 0], ["I", "4j", 0, 0.237, 0.5], ["I", "8o", 0.2353, 0, 0.267]], "relaxed_in": "r²SCAN+U+rVV10 (U = 1 eV on Cr)", "starting_structure": "a calculated one, made by putting other elements into a structure from the Materials Project or the Crystallography Open Database and relaxing it with the learned potential PET-OMat"}, "ground_state": {"method": "r²SCAN+U+rVV10", "program": "dft", "energy_above_hull_meV_per_atom": 5, "magnetic_order": "ferromagnetic", "kind_of_order_is_decided_in_this_method": false}, "notes_on_the_results": {"notes": ["Every transition is moved up by 0.65 eV, which makes the least direct gap 2.23 eV, as in HSE06. The band gap in HSE06 is 2.05 eV, and without phonons nothing is absorbed between the two.", "The transition across r²SCAN+U+rVV10's least direct gap, at a point near k = (0.12, 0.25, 0.04), is weak: its Kane energy 2|p|²/m is 0.15 eV, as a mean over polarisations (0.10 along a, 0.31 along b and 0.03 along c). No transition at that point up to 3.0 eV higher has a mean Kane energy of 1 eV.", "The polarisations' onsets lie close together: their spread, from where one reaches 1 per μm to where all do, is 0.01 eV.", "Up to 9 eV, the mean ε₂, smoothed by 0.1 eV, has peaks of 2.9 at 2.6 eV, 2.2 at 4.5 eV and 9.3 at 7.5 eV.", "The mean index rises by 0.0868 from 656 to 486 nm, for an Abbe number of 16.9, which doesn't count, since the crystal absorbs at or near those wavelengths.", "Sunlight (AM1.5G) offers 13.6 mA/cm² above the band gap of 2.05 eV, of which a film 500 nm thick on a mirror, with no reflection at its front, absorbs 9.9 by direct transitions. With only the radiative loss of a perfect absorber with that gap, a film's efficiency would be 15.9%.", "Spin–orbit coupling, which is left out, narrows the band gap by an estimated 0.32 eV, and may move the onsets by as much. The absorption at 589 nm could then be much stronger. A solar cell's efficiency could be far from this one.", "The remaining notes are on the crystal's structure and ground state.", "The magnetic order is undecided, since the lowest states are too close to rank with confidence.", "The gap depends on the order: in r²SCAN+U+rVV10 and on the same k-points, another state, with opposed spins and no net moment, has a gap that is 0.11 eV wider."]}, "run_times": {"this_property": ["HSE06 single point with band energies (14 atoms, 3×3×3 k-mesh, bands at 9 k-points, spin-polarised): 40 s on 16 vCPUs (Intel Xeon).", "r²SCAN+U+rVV10 single point with independent-particle optics (14 atoms, 192 k-points, 161 bands, k·p interpolation between the k-points, spin-polarised): 1.9 min on 16 vCPUs (Intel Xeon).", "r²SCAN+U+rVV10 single point with independent-particle optics (14 atoms, 192 k-points, 1 k-point for the optics, 32 empty bands, spin-polarised): 94 s on 16 vCPUs (Intel Xeon).", "Together these used 66 vCPU-minutes."]}}